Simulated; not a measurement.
{"formula": "Tl2PdF8", "space_group": "C2/m", "property": "electric field gradients and quadrupole couplings", "method": {"name": "r²SCAN", "program": "dft", "known_error": "In our tests on 74 crystals, none a known magnet or with a U, 83 quadrupole couplings lay typically 10% from the measured ones, but small ones can be far off, and in four salts with nearly degenerate d orbitals Fe's Mössbauer splittings were mostly 1.6 to 3 times too large."}, "notes": ["The gradients are for atoms at rest. Vzz is the tensor's principal value of largest size. A site's number counts its element's sites in the structure's order.", "Spin–orbit coupling is left out, which can move the gradients at and beside Tl. In our tests it moved some heavy elements' by next to nothing, and Bi's in Bi₂Se₃ by over half.", "We haven't compared a gradient at Tl with measurement, so the known error doesn't cover it.", "The gradients are those of the magnetic state, whose order, uneven filling of the orbitals or slight distortion can give a site a gradient or an asymmetry that the structure's symmetry forbids. Where it makes a site's atoms differ, the largest is given.", "The remaining notes are on the crystal's structure and ground state.", "r²SCAN can choose the wrong magnetic order, or give one to a crystal that really has none."], "caution": "The crystal's structure or ground state is in some doubt; see the notes after the results.", "values": {"sites": {"Tl": {"Vzz_1e21_V_per_m2": -17.4, "asymmetry": 0.49}, "Pd": {"Vzz_1e21_V_per_m2": null}, "F1": {"Vzz_1e21_V_per_m2": 19.4, "asymmetry": 0.03, "Vzz_axis": "along its bonds to Pd and Tl"}, "F2": {"Vzz_1e21_V_per_m2": -10.0, "asymmetry": 0.79, "Vzz_axis": "along b"}, "F3": {"Vzz_1e21_V_per_m2": -10.7, "asymmetry": 0.69, "Vzz_axis": "at 84° to its shortest bond (to Pd)"}}}, "structure": {"cell": {"a": 9.336, "b": 6.949, "c": 5.027, "beta": 105.8}, "sites": [["Tl", "4i", 0.3248, 0, 0.5775], ["Pd", "2a", 0, 0, 0], ["F", "4i", 0.1381, 0, 0.7344], ["F", "4i", 0.4328, 0, 0.235], ["F", "8j", 0.1555, 0.1972, 0.263]], "relaxed_in": "r²SCAN", "starting_structure": "a calculated one from the Alexandria database"}, "ground_state": {"method": "r²SCAN", "program": "dft", "energy_above_hull_meV_per_atom": 30, "magnetic_order": "antiferromagnetic"}, "notes_on_the_results": {"notes": ["In 10²¹ V/m², Vzz comes out as −4.84 (asymmetry 0.25) at Pd. That isn't given as a value, since it's what is left of large parts that cancel, on which our codes have disagreed.", "By Löwdin's projections, F1's p orbital along the axis of Vzz holds 1.70 electrons, and the two across it 1.96 each on average; F2's p orbital along the axis of Vzz holds 1.96 electrons, and the two across it 1.81 each on average; F3's p orbital along the axis of Vzz holds 1.96 electrons, and the two across it 1.82 each on average. These counts move charge from anions to cations, so they compare only between sites with like neighbours, and to about 0.03 electron. In our tests such counts followed large changes of a gradient, but not always those of about 10%.", "The remaining notes are on the crystal's structure and ground state.", "Without a U, the gap in r²SCAN of a compound with moments on an open d shell can be several times too narrow."]}, "run_times": {"this_property": ["r²SCAN single point with electric field gradients (22 atoms, 140 k-points, spin-polarised): 38 s on 16 vCPUs (Intel Xeon).", "r²SCAN single point (22 atoms, 140 k-points, spin-polarised): 30 s on 16 vCPUs (Intel Xeon).", "Together these used 18 vCPU-minutes."]}}